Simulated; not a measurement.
{"formula": "Rb2SnCl6", "space_group": "Fm-3m", "property": "Seebeck coefficient against doping and temperature", "of": {"carriers": "electrons"}, "method": {"name": "Boltzmann equation at a constant relaxation time, on HSE06's bands with spin–orbit coupling, as our own script fitted them to its levels and r²SCAN's", "program": "The DFT code and BoltzTraP2 26.3.1", "known_error": "In our only tests with gaps over 1 eV in r²SCAN, on three oxides and TiCoSb, whose gaps reach 2.2 eV, it fell short of all 14 measured coefficients, typically by a third."}, "notes": ["BoltzTraP2 interpolated the bands from 51 k-points that symmetry leaves distinct, and misses further points near the edges by about 1 meV.", "Each mass is that of one parabolic band with as many electrons and the same conductivity or Seebeck coefficient.", "While one sign of carrier conducts, the coefficient depends on how the relaxation time changes with energy, and not on its length. The second set of values has scattering in proportion to the density of states, which in doped crystals missed measurements by more, nearly always falling short, and sometimes had the wrong sign.", "The highest power factor is sought among the dopings of 10¹⁷ to 10²¹ per cm³ that give the coefficient the carriers' own sign, and leave the Fermi level within 0.5 eV of the gap.", "Doping only moves the Fermi level in the static crystal's bands, which is crude at 10²¹ per cm³. Phonon drag and polarons are left out, and whether the crystal can be so doped or so heated isn't calculated.", "The remaining notes are on the crystal's structure and ground state.", "The gap of a halide in r²SCAN+rVV10 is typically 25 to 35% too narrow, by our tests."], "caution": "Some of these results are doubtful; see the notes after them.", "structure": {"cell": {"a": 10.018}, "sites": [["Rb", "8c", 0.25, 0.25, 0.25], ["Sn", "4a", 0, 0, 0], ["Cl", "24e", 0.2438, 0, 0]], "relaxed_in": "r²SCAN+rVV10", "starting_structure": "a measured one from the Crystallography Open Database"}, "values": {"net_doping_per_cm3": [1e+18, 1e+19, 1e+20, 1e+21], "seebeck_coefficient_microvolt_per_K": {"300 K": [-396, -206, -66, null], "600 K": [-487, -292, -120, null], "900 K": [-542, -345, -163, null]}, "seebeck_coefficient_with_scattering_by_density_of_states_microvolt_per_K": {"300 K": [-345, -161, -39, null], "600 K": [-435, -241, -78, null], "900 K": [-486, -290, -112, null]}, "conductivity_over_relaxation_time_1e18_per_ohm_m_s": {"300 K": [0.058, 0.58, 5.3, null], "600 K": [0.055, 0.55, 5.1, null], "900 K": [0.052, 0.52, 4.9, null]}, "fermi_level_above_the_conduction_band_bottom_eV": {"300 K": [-0.05, 0.02, 0.16, null], "600 K": [-0.16, -0.04, 0.14, null], "900 K": [-0.3, -0.11, 0.11, null]}, "conductivity_mass_in_electron_masses": {"300 K": [0.48, 0.49, 0.53, null], "600 K": [0.51, 0.51, 0.55, null], "900 K": [0.54, 0.54, 0.57, null]}, "seebeck_mass_in_electron_masses": {"300 K": [0.47, 0.47, 0.48, null], "600 K": [0.48, 0.48, 0.49, null], "900 K": [0.48, 0.49, 0.49, null]}, "highest_power_factor_over_relaxation_time_1e10_W_per_m_K2_s": {"300 K": 2.8, "600 K": 7.5, "900 K": 13}, "doping_at_that_power_factor_per_cm3": {"300 K": 3e+19, "600 K": 8e+19, "900 K": 1e+20}, "seebeck_coefficient_at_that_power_factor_microvolt_per_K": {"300 K": -137, "600 K": -137, "900 K": -142}, "gap_of_these_bands_eV": 3.78}, "ground_state": {"method": "r²SCAN+rVV10", "program": "dft", "energy_above_hull_meV_per_atom": 0, "magnetic_order": "none"}, "notes_on_the_results": {"notes": ["The bands are r²SCAN's, corrected by a fit to HSE06's own levels at 51 k-points. Near the edges the fit misses a point that is left out of it by about 6 meV, on average.", "The bands have a gap of 3.78 eV, against a gap of 2.94 eV in r²SCAN with spin–orbit coupling.", "Within 0.3 eV of their bottom, the conduction bands have minima at Γ (one valley).", "A null Seebeck coefficient at one doping is where the Fermi level would lie over 0.5 eV beyond the gap, which wasn't calculated."]}, "run_times": {"this_property": ["r²SCAN single point, 2 runs (9 atoms): 7 s (6×6×6 k-mesh) and 8 s (4×4×4 k-mesh) on 4 vCPUs (AMD EPYC).", "r²SCAN single point with band energies, 2 runs (9 atoms, 4×4×4 k-mesh): 6 s (bands at 2 k-points) and 9 s (bands at 20 k-points) on 4 vCPUs (AMD EPYC).", "r²SCAN+SOC single point with band energies, 2 runs (9 atoms, 4×4×4 k-mesh): 7 s (bands at 16 k-points) and 14 s (bands at 62 k-points) on 16 vCPUs (AMD EPYC).", "r²SCAN+SOC single point with band energies, 2 runs (9 atoms, 4×4×4 k-mesh): 12 s (bands at 3 k-points) and 14 s (bands at 7 k-points) on 4 vCPUs (AMD EPYC).", "Gaussian-process model of a hybrid's correction to the bands, 3 runs: 1 to 2 s each on 4 vCPUs (AMD EPYC), summing to 4 s.", "HSE06+SOC single point with band energies, 2 runs (9 atoms, 16 k-points, light settings): 65 s (bands at 20 k-points) and 70 s (bands at 28 k-points) on 16 vCPUs (AMD EPYC).", "BoltzTraP2, band interpolation and Boltzmann transport (9 atoms, 12 bands, 51 irreducible k-points): 5 s on 4 vCPUs (Intel Xeon).", "BoltzTraP2, band interpolation and search for valleys (9 atoms, 12 bands, 51 irreducible k-points): 2 s on 4 vCPUs (Intel Xeon).", "Together these used 46 vCPU-minutes."]}}